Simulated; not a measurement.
{"formula": "Na3AgIn2", "space_group": "Fd-3m", "property": "optical response and colour of a metal", "method": {"name": "r²SCAN", "program": "dft", "known_error": "In our tests on 21 metals, its reflectance near 633 nm missed the measured one by 4 percentage points in the median, but by 19 to 28 in copper, TiN and AuAl₂, and in an earlier test by 38 in VN."}, "notes": ["The spectrum is that of independent particles, without local fields or spin–orbit coupling. The free electrons' damping isn't calculated, but taken as 0.1 eV. The transitions between bands are smeared by 0.1 eV, and their lifetimes, which would smooth peaks and dips, are left out.", "A reflectance is a flat surface's at normal incidence, and the colour is that of its mirror reflection in daylight. They and ε are means over polarisations. The film is free-standing and has that mean ε, and the sunlight is AM1.5G. The sphere is far smaller than the wavelength, and a value for a range is a mean over photon energy. The dip is the lowest clear local minimum from 390 to 750 nm, and its place is only rough.", "The lowest plasmon is taken as the first energy at which ε₁ rises through zero with an ε₂ under 2, or under 5 if that zero is sharp. The strongest peak of energy loss can lie far higher. Over 8 eV ε₁ often grazes zero, so the plasmon can be many eV wide, and another zero could have counted. Its energy hasn't been tested against measurement."], "structure": {"origin_choice": 2, "cell": {"a": 13.656}, "sites": [["Na", "48f", 0.42, 0.125, 0.125], ["Ag", "16c", 0, 0, 0], ["In", "32e", 0.2072, 0.2072, 0.2072]], "relaxed_in": "r²SCAN", "starting_structure": "a measured one from the Crystallography Open Database"}, "values": {"unscreened_plasma_energy_of_free_electrons_eV": 2.53, "lowest_plasmon_eV": 9.0, "interband_onset_eV": null, "reflectance_percent": {"450 nm": 60, "550 nm": 56, "633 nm": 67, "650 nm": 68}, "permittivity_at_633_nm": {"ε1": -11, "ε2": 13}, "dip_in_reflectance": {"wavelength_nm": 520, "reflectance_percent": 54}, "interband_ε2": {"0.5 eV": 62, "0.75 eV": 44, "1 eV": 52, "1.25 eV": 29, "1.5 eV": 24, "2 eV": 12, "3 eV": 8.5, "5 eV": 2.0}, "plasmonic_quality_−ε1/ε2_at_633_nm": 0.85, "colour_CIELAB": {"L*": 81, "a*": 7, "b*": -1, "C*": 7}, "sunlight_absorbed_by_an_opaque_piece_percent": 36, "daylight_through_a_10_nm_film_percent": 34, "absorption_of_a_small_sphere_in_water_um2_per_um3": {"400 to 700 nm": 23, "700 to 1350 nm": 4.9}, "mean_interband_ε2_from_800_to_2500_nm": 41}, "ground_state": {"method": "r²SCAN", "program": "dft", "energy_above_hull_meV_per_atom": 0, "magnetic_order": "none"}, "notes_on_the_results": {"notes": ["The mean ε₁ first rises through zero at 0.65 eV, but with an ε₂ of 50 that is too damped to count as a plasmon. The lowest zero that is sharp, or has little loss, is the plasmon at 9.00 eV.", "The mean ε₂ of the transitions between bands is already over 1 at 0.3 eV, the lowest energy that is looked at, so no onset is given. A clear window, in which it stays under 1 just above the plasmon, is looked for only where the plasmon lies under 5 eV.", "The absorption of a small sphere of it in water has no strong, clear peak between 0.5 and 5 eV, but rises to 236 μm² per μm³ by 5 eV. The sphere's plasmon needs ε₁ near −3.5 and a small ε₂."]}, "run_times": {"this_property": ["r²SCAN single point with independent-particle optics (24 atoms, 5×5×5 k-mesh, 319 bands, k·p interpolation between the k-points): 2.8 min on 4 vCPUs (AMD EPYC)."]}}